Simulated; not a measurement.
{"film": "amorphous In–Ga–Zn oxide (In:Ga:Zn = 2:1:2)", "defect": "none", "method": "Plane-wave PAW DFT in VASP 6.6.1, with the potentials In_d, Ga_d_GW, Zn, O and H, at 450 eV, in a periodic amorphous cell of about 72 metal atoms, made self-consistent at the one k-point (¼, ¼, ¼). Each run begins with a rough one in PBEsol, which in a charged cell gives a BRMIX warning, as it starts from neutral atoms. Every run is a single point at a structure that r²SCAN relaxed in our DFT code, in a cell that a learned potential had quenched. The O K edge is the absorption of X-rays by one O's 1s electron, in the dipole approximation, as the mean of three polarisations. The cell is made self-consistent, without spin, with a whole 1s electron or half of one taken from that O and from the cell, in the meta-GGA r²SCAN or LAK. With that density held, the empty levels are found at four special k-points. A line's energy is its level, plus the cost in total energy of the whole hole in the same functional, plus one constant for each method, which puts crystalline ZnO's highest peak at 537.6 eV, the median of seven published spectra, which span 1.1 eV. Lines are Gaussians, 1 eV wide at half height, and there are no vibrations or excitations of a second electron. Everything is for 528 to 548 eV. The edge is where the cross-section first reaches 0.25 Mb, the mean energy is weighted by it, and a peak is a maximum that stands out by 3% of the highest. An initial-state shift is the depth of r²SCAN's 1s level with no hole, less the mean in the perfect cell. The O were drawn at random. In, Ga and Zn count as bonded to O within 2.65, 2.35 and 2.5 Å, and to H within 2.45, 2.2 and 2.25, and H to O within 1.3.", "film's_making": "The film is modelled by 7 cubic, periodic and stoichiometric cells of 161 atoms, with no surface and no hydrogen of their own. A learned potential cooled each from a melt, at 10 K/ps from 1,900 to 700 K, at no pressure. 1 more of this film's cells was dropped for beginning to crystallise. r²SCAN relaxed the cells to zero pressure, though a cube keeps a shear stress of about 1 GPa, and aged them: it put a vacancy (neutral, and +2) or a proton at each O, or a hydride beside each metal atom, relaxed, undid that and relaxed again, and kept any form that was over 0.04 eV lower with no O–O or metal–metal bond. A wider search can still find lower ones. A sputtered or ALD film isn't made so, and its structure may differ.", "known_errors": "At three sites in r²SCAN with a whole hole, a 3×3×3 mesh in place of the four k-points changed the cross-section by 1% on average, and moved the edge and peaks by at most 0.1 eV, though a faint peak can come or go. No larger cell was tried, and no second code has repeated a spectrum.", "lab_check": "Six measured peaks of crystalline β-Ga₂O₃, In₂O₃ and Mg(OH)₂ were compared with our nearest ones. On the scale that we had fixed beforehand, from the highest peaks of ZnO and MgO, r²SCAN's with a whole hole were 1.0 eV off on average, or 30% of the peaks' spacing, which misses our bar of 15%. That matched different peaks of MgO, so after seeing the spectra we set the scale here on ZnO alone. On it the miss is 0.5 eV (15%) with a whole hole in either functional, which is no fresh test. Half a hole does as well on the oxides, but gives no separate first peak in the hydroxide. The heights weren't checked, and we found no measured spectrum of a film like these or of a defect.", "series": "O K edges: perfect cells of amorphous In–Ga–Zn oxide (In:Ga:Zn = 2:1:2)", "cell": {"name": "cell 6", "atoms": "In28 Ga14 Zn28 O91", "side_Å": 12.82, "film's_density_g/cm³": 6.03}, "atoms": [{"O": "atom 146", "neighbours_(and_how_many_O_each_metal_has)": "Zn at 2.01 Å (4 O), In at 2.10 Å (4 O), In at 2.23 Å (5 O), In at 2.28 Å (6 O)", "initial-state_shift_in_r²SCAN_eV": 0.43, "cross-section_in_Mb_at_every_0.5_eV_from_528_eV": {"r²SCAN, whole hole": "0.00 0.00 0.00 0.00 0.00 0.02 0.07 0.20 0.49 0.82 1.05 1.04 0.95 0.91 0.79 0.67 0.58 0.57 0.59 0.51 0.53 0.69 0.75 0.63 0.53 0.45 0.38 0.32 0.28 0.30 0.38 0.45 0.49 0.50 0.46 0.40 0.37 0.37 0.38 0.37 0.34"}, "peaks_in_eV_(and_Mb)": {"r²SCAN, whole hole": "533.2 (1.08), 538.9 (0.76), 544.4 (0.50)", "r²SCAN, half a hole": "533.9 (1.23), 539.0 (0.93), 544.1 (0.58)", "LAK, whole hole": "533.1 (1.07), 538.8 (0.71), 544.4 (0.51)"}, "edge_eV": {"r²SCAN, whole hole": 531.61, "r²SCAN, half a hole": 531.41, "LAK, whole hole": 531.54}, "mean_energy_eV": {"r²SCAN, whole hole": 538.41, "r²SCAN, half a hole": 538.48, "LAK, whole hole": 538.36}}, {"O": "atom 138", "neighbours_(and_how_many_O_each_metal_has)": "Zn at 1.99 Å (5 O), In at 2.18 Å (5 O), In at 2.24 Å (5 O), In at 2.26 Å (6 O)", "initial-state_shift_in_r²SCAN_eV": 0.08, "cross-section_in_Mb_at_every_0.5_eV_from_528_eV": {"r²SCAN, whole hole": "0.00 0.00 0.00 0.00 0.00 0.02 0.10 0.30 0.59 0.82 1.00 1.06 0.97 0.75 0.57 0.48 0.50 0.58 0.62 0.63 0.65 0.63 0.65 0.68 0.67 0.62 0.56 0.47 0.38 0.35 0.35 0.38 0.36 0.33 0.34 0.38 0.38 0.38 0.39 0.35 0.33"}, "peaks_in_eV_(and_Mb)": {"r²SCAN, whole hole": "533.4 (1.06), 539.7 (0.68), 543.6 (0.38), 546.8 (0.39)", "r²SCAN, half a hole": "533.4 (1.20), 539.5 (0.84), 546.4 (0.45)", "LAK, whole hole": "533.3 (1.07), 539.8 (0.66), 543.6 (0.38), 545.8 (0.38)"}, "edge_eV": {"r²SCAN, whole hole": 531.39, "r²SCAN, half a hole": 531.17, "LAK, whole hole": 531.35}, "mean_energy_eV": {"r²SCAN, whole hole": 538.37, "r²SCAN, half a hole": 538.46, "LAK, whole hole": 538.35}}, {"O": "atom 93", "neighbours_(and_how_many_O_each_metal_has)": "Zn at 2.01 Å (4 O), In at 2.03 Å (4 O), In at 2.10 Å (5 O)", "initial-state_shift_in_r²SCAN_eV": -0.35, "cross-section_in_Mb_at_every_0.5_eV_from_528_eV": {"r²SCAN, whole hole": "0.00 0.00 0.00 0.01 0.03 0.10 0.26 0.58 0.87 0.88 0.76 0.62 0.51 0.47 0.54 0.62 0.65 0.66 0.69 0.71 0.78 0.76 0.60 0.53 0.50 0.44 0.38 0.35 0.36 0.37 0.40 0.42 0.41 0.37 0.35 0.36 0.42 0.48 0.47 0.42 0.37"}, "peaks_in_eV_(and_Mb)": {"r²SCAN, whole hole": "532.2 (0.90), 538.2 (0.80), 543.6 (0.43), 546.6 (0.48)", "r²SCAN, half a hole": "532.8 (1.01), 536.5 (0.77), 538.1 (0.95), 543.3 (0.52), 546.4 (0.53)", "LAK, whole hole": "532.2 (0.89), 538.2 (0.78), 543.5 (0.41), 546.5 (0.47)"}, "edge_eV": {"r²SCAN, whole hole": 530.98, "r²SCAN, half a hole": 530.88, "LAK, whole hole": 530.91}, "mean_energy_eV": {"r²SCAN, whole hole": 538.44, "r²SCAN, half a hole": 538.49, "LAK, whole hole": 538.38}}, {"O": "atom 83", "neighbours_(and_how_many_O_each_metal_has)": "Zn at 1.91 Å (4 O), Ga at 1.94 Å (5 O), Ga at 1.97 Å (5 O), Zn at 2.25 Å (5 O)", "initial-state_shift_in_r²SCAN_eV": -0.4, "cross-section_in_Mb_at_every_0.5_eV_from_528_eV": {"r²SCAN, whole hole": "0.00 0.00 0.00 0.00 0.00 0.01 0.03 0.07 0.14 0.24 0.42 0.76 1.13 1.15 0.89 0.68 0.58 0.56 0.58 0.59 0.63 0.69 0.74 0.78 0.80 0.87 0.87 0.82 0.79 0.69 0.57 0.49 0.45 0.41 0.35 0.31 0.34 0.34 0.31 0.30 0.29"}, "peaks_in_eV_(and_Mb)": {"r²SCAN, whole hole": "534.2 (1.19), 540.7 (0.89)", "r²SCAN, half a hole": "534.3 (1.18), 541.8 (1.06)", "LAK, whole hole": "534.2 (1.14), 540.7 (0.85), 546.1 (0.34)"}, "edge_eV": {"r²SCAN, whole hole": 532.54, "r²SCAN, half a hole": 532.55, "LAK, whole hole": 532.5}, "mean_energy_eV": {"r²SCAN, whole hole": 539.13, "r²SCAN, half a hole": 539.51, "LAK, whole hole": 539.12}}, {"O": "atom 111", "neighbours_(and_how_many_O_each_metal_has)": "Ga at 1.81 Å (4 O), Zn at 2.00 Å (4 O), In at 2.11 Å (5 O)", "initial-state_shift_in_r²SCAN_eV": -0.39, "cross-section_in_Mb_at_every_0.5_eV_from_528_eV": {"r²SCAN, whole hole": "0.00 0.00 0.00 0.00 0.00 0.02 0.04 0.09 0.20 0.34 0.51 0.75 0.94 1.07 1.04 0.97 1.10 1.17 1.03 0.83 0.71 0.63 0.57 0.51 0.40 0.32 0.28 0.27 0.28 0.27 0.26 0.26 0.30 0.35 0.37 0.33 0.32 0.36 0.39 0.38 0.38"}, "peaks_in_eV_(and_Mb)": {"r²SCAN, whole hole": "534.7 (1.09), 536.4 (1.18), 544.9 (0.37)", "r²SCAN, half a hole": "534.6 (0.92), 536.9 (1.52), 544.5 (0.41)", "LAK, whole hole": "534.6 (1.06), 536.3 (1.13), 544.9 (0.36)"}, "edge_eV": {"r²SCAN, whole hole": 532.2, "r²SCAN, half a hole": 532.3, "LAK, whole hole": 532.09}, "mean_energy_eV": {"r²SCAN, whole hole": 538.32, "r²SCAN, half a hole": 538.64, "LAK, whole hole": 538.23}}, {"O": "atom 91", "neighbours_(and_how_many_O_each_metal_has)": "Ga at 1.84 Å (4 O), Zn at 2.01 Å (4 O), Zn at 2.07 Å (4 O), In at 2.21 Å (6 O)", "initial-state_shift_in_r²SCAN_eV": 0.38, "cross-section_in_Mb_at_every_0.5_eV_from_528_eV": {"r²SCAN, whole hole": "0.00 0.00 0.00 0.00 0.00 0.00 0.01 0.03 0.08 0.16 0.29 0.53 0.86 1.17 1.35 1.26 1.07 0.93 0.85 0.92 1.00 0.86 0.64 0.55 0.57 0.55 0.48 0.43 0.36 0.31 0.29 0.30 0.31 0.31 0.30 0.31 0.32 0.33 0.33 0.30 0.30"}, "peaks_in_eV_(and_Mb)": {"r²SCAN, whole hole": "535.0 (1.35), 537.9 (1.00)", "r²SCAN, half a hole": "535.6 (1.27), 537.9 (1.33)", "LAK, whole hole": "535.0 (1.37), 537.9 (0.94), 546.4 (0.34)"}, "edge_eV": {"r²SCAN, whole hole": 532.88, "r²SCAN, half a hole": 532.89, "LAK, whole hole": 532.85}, "mean_energy_eV": {"r²SCAN, whole hole": 538.52, "r²SCAN, half a hole": 538.91, "LAK, whole hole": 538.49}}, {"O": "atom 117", "neighbours_(and_how_many_O_each_metal_has)": "Zn at 1.97 Å (4 O), In at 2.04 Å (6 O), In at 2.09 Å (5 O)", "initial-state_shift_in_r²SCAN_eV": -0.74, "cross-section_in_Mb_at_every_0.5_eV_from_528_eV": {"r²SCAN, whole hole": "0.00 0.00 0.00 0.00 0.01 0.03 0.08 0.18 0.37 0.67 0.92 0.96 0.88 0.82 0.85 0.84 0.70 0.55 0.56 0.61 0.65 0.73 0.79 0.68 0.52 0.45 0.44 0.41 0.38 0.40 0.44 0.42 0.37 0.32 0.29 0.29 0.29 0.28 0.28 0.29 0.32"}, "peaks_in_eV_(and_Mb)": {"r²SCAN, whole hole": "533.3 (0.97), 535.2 (0.86), 538.9 (0.79), 543.1 (0.44)", "r²SCAN, half a hole": "535.3 (1.00), 538.9 (1.01)", "LAK, whole hole": "533.2 (0.92), 538.8 (0.74), 543.0 (0.44)"}, "edge_eV": {"r²SCAN, whole hole": 531.72, "r²SCAN, half a hole": 531.6, "LAK, whole hole": 531.65}, "mean_energy_eV": {"r²SCAN, whole hole": 538.24, "r²SCAN, half a hole": 538.46, "LAK, whole hole": 538.22}}, {"O": "atom 76", "neighbours_(and_how_many_O_each_metal_has)": "Ga at 1.85 Å (5 O), Zn at 1.97 Å (4 O), In at 2.20 Å (6 O), In at 2.58 Å (6 O)", "initial-state_shift_in_r²SCAN_eV": -0.47, "cross-section_in_Mb_at_every_0.5_eV_from_528_eV": {"r²SCAN, whole hole": "0.00 0.00 0.00 0.00 0.00 0.02 0.05 0.11 0.23 0.43 0.70 0.92 1.06 1.00 0.86 0.79 0.69 0.61 0.66 0.75 0.74 0.72 0.69 0.66 0.59 0.50 0.43 0.41 0.46 0.51 0.48 0.41 0.38 0.38 0.38 0.37 0.35 0.33 0.33 0.33 0.32"}, "peaks_in_eV_(and_Mb)": {"r²SCAN, whole hole": "534.1 (1.07), 537.6 (0.75), 542.5 (0.51)", "r²SCAN, half a hole": "534.2 (1.03), 539.1 (0.88), 542.3 (0.62)", "LAK, whole hole": "534.1 (1.05), 537.8 (0.72), 542.6 (0.49)"}, "edge_eV": {"r²SCAN, whole hole": 532.07, "r²SCAN, half a hole": 531.97, "LAK, whole hole": 532.05}, "mean_energy_eV": {"r²SCAN, whole hole": 538.62, "r²SCAN, half a hole": 538.86, "LAK, whole hole": 538.6}}], "mean_spectrum_of_those_atoms": {"cross-section_in_Mb_at_every_0.5_eV_from_528_eV": {"r²SCAN, whole hole": "0.00 0.00 0.00 0.00 0.01 0.03 0.08 0.20 0.37 0.54 0.71 0.83 0.91 0.92 0.86 0.79 0.73 0.71 0.70 0.70 0.71 0.71 0.68 0.63 0.57 0.52 0.48 0.44 0.41 0.40 0.40 0.39 0.38 0.37 0.36 0.34 0.35 0.36 0.36 0.34 0.33", "r²SCAN, half a hole": "0.00 0.00 0.00 0.01 0.02 0.05 0.12 0.24 0.37 0.52 0.69 0.82 0.90 0.92 0.90 0.87 0.85 0.84 0.84 0.85 0.87 0.87 0.86 0.81 0.73 0.67 0.61 0.56 0.53 0.51 0.50 0.49 0.47 0.44 0.41 0.41 0.42 0.42 0.40 0.38 0.38", "LAK, whole hole": "0.00 0.00 0.00 0.00 0.01 0.03 0.09 0.22 0.39 0.56 0.71 0.82 0.89 0.90 0.85 0.77 0.71 0.67 0.66 0.66 0.68 0.68 0.64 0.59 0.55 0.51 0.46 0.43 0.40 0.39 0.39 0.39 0.38 0.37 0.35 0.34 0.35 0.35 0.35 0.34 0.33"}, "peaks_in_eV_(and_Mb)": {"r²SCAN, whole hole": "534.3 (0.92)", "r²SCAN, half a hole": "534.3 (0.92), 538.4 (0.87)", "LAK, whole hole": "534.3 (0.91), 538.2 (0.69)"}, "edge_eV": {"r²SCAN, whole hole": 531.66, "r²SCAN, half a hole": 531.56, "LAK, whole hole": 531.6}, "mean_energy_eV": {"r²SCAN, whole hole": 538.51, "r²SCAN, half a hole": 538.73, "LAK, whole hole": 538.47}}, "run_times": ["r²SCAN ground state, with core levels and field gradients, in VASP (161 atoms): 481 s on 16 vCPUs (Intel Xeon).", "r²SCAN single point with a core hole, and its absorption at that density, in VASP, 8 runs (161 atoms): 1,299 to 2,578 s each on 16 vCPUs (AMD EPYC, Intel Xeon).", "r²SCAN single point with half a core hole, and its absorption at that density, in VASP, 8 runs (161 atoms): 1,536 to 2,833 s each on 16 vCPUs (AMD EPYC, Intel Xeon).", "LAK single point with a core hole, and its absorption at that density, in VASP, 8 runs (161 atoms): 1,373 to 4,125 s each on 16 vCPUs (AMD EPYC, Intel Xeon).", "LAK ground state, with core levels and field gradients, in VASP (161 atoms): 859 s on 16 vCPUs (Intel Xeon)."]}